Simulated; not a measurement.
{"formula": "TiAg2", "space_group": "P4/nmm", "property": "Bader charges", "method": {"name": "r²SCAN, with Bader's analysis of the density", "program": "our DFT code", "known_error": "In our tests on over 100 crystals, our DFT code's and VASP's mean charges of an element differed by 0.01 e in the median, and by about 0.3 e at most, in perchlorates, where our DFT code's match a calculation with all the electrons."}, "notes": ["Sites are numbered by element in the order of the structure's list, and are given only where an element's atoms differ by 0.05 e or more.", "A Bader charge is not an oxidation state: in a salt it's usually smaller, and in an alloy it also counts how the atoms share the space.", "Our own script averages the atoms' charges, and gives any maximum of the density on a bond between two like atoms of a non-metal or metalloid to those atoms.", "Electrons between the atoms, as in an electride, count as an atom's unless the density has a maximum there."], "caution": "Some of these results are doubtful; see the notes after them.", "values": {"mean_charges_e": {"Ti": null, "Ag": -0.24}, "charges_of_unlike_sites_e": {"Ag1": -0.01, "Ag2": -0.46}, "mean_basin_volumes_Å3": {"Ti": 14.1, "Ag": 18.4}, "electrons_outside_the_atoms_per_formula_unit": null}, "structure": {"origin_choice": 2, "cell": {"a": 2.87, "c": 12.526}, "sites": [["Ti", "2c", 0.25, 0.25, 0.0763], ["Ag", "2c", 0.25, 0.25, 0.4169], ["Ag", "2c", 0.25, 0.25, 0.7517]], "relaxed_in": "r²SCAN", "starting_structure": "a calculated one from the Alexandria database"}, "ground_state": {"method": "r²SCAN", "program": "our DFT code", "energy_above_hull_meV_per_atom": 11, "magnetic_order": "none"}, "notes_on_the_results": {"notes": ["The density has maxima away from the nuclei, whose 0.15 electrons per formula unit belong to no atom.", "Some are so faint that a small change of the density could remove them. Ti has +0.62 e with them and about +0.47 without, so its charge is not settled.", "The remaining notes are on the crystal's structure and ground state.", "Learned potentials relaxed some other structures of this formula and put them higher, and DFT didn't calculate them, so one may still be lower."]}, "run_times": {"this_property": ["Our DFT code, r²SCAN single point with Bader charges (6 atoms, 864 k-points): 17 s on 4 vCPUs (AMD EPYC)."]}}